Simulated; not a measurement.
{"formula": "Cr4RuRh", "space_group": "F-43m", "property": "relaxed structure and formation energy", "method": {"name": "r²SCAN", "program": "dft", "known_error": "On magnetic metals in our tests, it missed measured formation enthalpies by 0.08 eV per atom and volumes by 2% on average. Its competing phases and elements may have used any of our builds. Put on one zero, their energies agreed within 0.13 meV per atom in nine of ten, but about one magnetic run in fifty ended in another state."}, "notes": ["A learned potential took the relaxation's first steps, and DFT finished it. No distortion of lower symmetry was looked for, except any that an order of spins or orbitals brings, so the crystal may be unstable against one.", "The hull is built from a list of measured and predicted phases of these elements, in the same method. Most of those were relaxed by a learned potential and then loosely by DFT, which in a few left the potential's cell as it was.", "In our tests the cohesive energies of 22 transition metals missed by 0.4 eV per atom on average, and a compound carries its elements' errors in proportion.", "The states at the Fermi level are averaged over about 0.1 eV.", "The formation energy is relative to antiferromagnetic bcc Cr, hcp Ru and fcc Rh.", "Our list of phases has no other structure of this formula, so none was compared.", "r²SCAN puts the magnetic metals Cr, Fe and Co too low in energy beside many of their compounds, so one that has been made can seem unstable, most of all where that element is among its competing phases. In our tests, the formation energies of CoSb, Co₂P, Zr₂Co, HfCo₂, FeGe, FeSi and Cr₃Si lay about 0.1 to 0.2 eV per atom above measured ones, but those of Pt's alloys with Cr or Fe (CrPt₃, FePt, FePt₃ and Fe₃Pt) lay about as far below."], "caution": "Some of these results are doubtful; see the notes after them.", "structure": {"cell": {"a": 6.626}, "sites": [["Cr", "16e", 0.6253, 0.6253, 0.6253], ["Ru", "4a", 0, 0, 0], ["Rh", "4c", 0.25, 0.25, 0.25]], "relaxed_in": "r²SCAN", "before_relaxation": {"source": "a calculated one from the Alexandria database", "space_group": "F-43m", "cell": {"a": 6.68}, "sites": [["Cr", "16e", 0.6249, 0.6249, 0.6249], ["Ru", "4a", 0, 0, 0], ["Rh", "4c", 0.25, 0.25, 0.25]]}}, "values": {"formation_energy_eV_per_atom": 0.174, "energy_above_hull_meV_per_atom": 224, "cohesive_energy_eV_per_atom": 4.11, "band_gap_eV": 0.0, "states_at_fermi_level_per_eV_per_atom": 0.72, "unenhanced_sommerfeld_coefficient_mJ_per_K2_per_mol_of_atoms": 1.69, "density_g_per_cm3": 9.4, "volume_Å3_per_atom": 12.12, "magnetic_order": "antiferromagnetic", "kind_of_order_is_decided_in_this_method": false, "net_moment_μB_per_formula_unit": 0.0, "dimensions_of_bonding": 3, "is_polar": false, "nearest_neighbours_Å": {"Cr–Cr": 2.34, "Cr–Rh": 2.75, "Cr–Ru": 2.75}, "neighbours": {"Cr": "6 Cr (3 at 2.34 and 3 at 2.35 Å), 3 Ru at 2.75 Å and 3 Rh at 2.75 Å [icosahedron]", "Ru": "12 Cr at 2.75 Å and 4 Rh at 2.87 Å", "Rh": "12 Cr at 2.75 Å and 4 Ru at 2.87 Å"}, "lowest_mixture_of_other_formulas": [{"formula": "Cr", "share_of_atoms": 0.5}, {"formula": "CrRh", "space_group": "P4/mmm", "share_of_atoms": 0.333, "formation_energy_eV_per_atom": -0.15, "structure_is_by_analogy": true}, {"formula": "Ru", "share_of_atoms": 0.167}], "energy_above_that_mixture_meV_per_atom": 224}, "notes_on_the_results": {"notes": ["The magnetic order is undecided, since the lowest states are too close to rank with confidence. DFT often gives a metal weak moments that the real one lacks, so this one's may not be real."]}, "run_times": {"relaxation_and_ground_state": ["The learned potential PET-OMat, first guess at the structure, which DFT may not use (6 atoms): 10 s on 4 vCPUs (AMD EPYC).", "r²SCAN single point, 15 runs: from 6 s (6 atoms, 9×9×9 k-mesh, light settings) to 51 s (12 atoms, 432 k-points, spin-polarised, light settings) on 4 vCPUs (AMD EPYC), summing to 5.6 min.", "r²SCAN single point, 6 runs (spin-polarised): from 11 s to 20 s (both of those: 12 atoms, 432 k-points, light settings) on 16 vCPUs, summing to 92 s.", "r²SCAN relaxation (6 atoms, 8×8×8 k-mesh, 5 steps): 8 s on 4 vCPUs (AMD EPYC).", "r²SCAN relaxation, 3 runs (spin-polarised): from 19 s (6 atoms, 8×8×8 k-mesh, 7 steps) to 60 s (12 atoms, 256 k-points, 9 steps) on 16 vCPUs (AMD EPYC), summing to 2.2 min.", "r²SCAN single point with band energies (6 atoms, 11×11×11 k-mesh, bands at 433 k-points, spin-polarised): 19 s on 16 vCPUs (AMD EPYC).", "Together these used 88 vCPU-minutes."]}}